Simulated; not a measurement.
{"formula": "NbAl2", "space_group": "Cmcm", "property": "electric field gradients and quadrupole couplings", "method": {"name": "r²SCAN", "program": "dft", "known_error": "In our tests on 74 crystals, 83 quadrupole couplings of various elements lay typically 10% from the measured ones, and within 25% four times in five, though small ones can be far off."}, "notes": ["The gradients are for atoms at rest. Vzz is the tensor's principal value of largest size. A coupling is the size of eQVzz/h, for the isotope's tabulated quadrupole moment Q (Stone, IAEA, INDC(NDS)-0833, 2021). A site's number counts its element's sites in the structure's order."], "caution": "Some of these results are doubtful; see the notes after them.", "structure": {"cell": {"a": 3.885, "b": 13.351, "c": 3.775}, "sites": [["Nb", "4c", 0, 0.0875, 0.25], ["Al", "4c", 0, 0.4235, 0.25], ["Al", "4c", 0, 0.7503, 0.25]], "relaxed_in": "r²SCAN", "starting_structure": "a calculated one from the Alexandria database"}, "values": {"sites": {"Nb": {"Vzz_1e21_V_per_m2": -8.26, "asymmetry": 0.73, "isotope": "93Nb", "quadrupole_coupling_size_MHz": 63.9, "highest_NQR_line_MHz": 10.2}, "Al1": {"Vzz_1e21_V_per_m2": 2.5, "asymmetry": 0.58, "Vzz_axis": "along b", "isotope": "27Al", "quadrupole_coupling_size_MHz": 8.85, "highest_NQR_line_MHz": 2.51}, "Al2": {"Vzz_1e21_V_per_m2": -0.83, "asymmetry": 0.38, "Vzz_axis": "along b", "isotope": "27Al", "quadrupole_coupling_size_MHz": 2.96, "highest_NQR_line_MHz": 0.864}}}, "ground_state": {"method": "r²SCAN", "program": "dft", "energy_above_hull_meV_per_atom": 77, "magnetic_order": "none"}, "notes_on_the_results": {"notes": ["By Löwdin's projections, Al1's p orbital along the axis of Vzz holds 0.64 electrons, and the two across it 0.76 each on average; Al2's p orbital along the axis of Vzz holds 0.80 electrons, and the two across it 0.71 each on average. These counts move charge from anions to cations, so they compare only between sites with like neighbours, and to about 0.03 electron. In our tests an imbalance of under 0.2 electron followed the gradient poorly.", "At Nb, a coarser mesh of k-points may change the gradient by up to a quarter, or by 0.04 × 10²¹ V/m² where it is small.", "The remaining notes are on the crystal's structure and ground state.", "Another structure of this formula, one from Alexandria in space group I4_1/amd, lies 27 meV per atom below the crystal."]}, "run_times": {"this_property": ["r²SCAN single point with electric field gradients (6 atoms, 4,116 k-points): 5 s on 16 vCPUs (AMD EPYC).", "r²SCAN single point with electric field gradients (6 atoms, 1,944 k-points): 15 s on 4 vCPUs (Intel Xeon).", "r²SCAN single point (6 atoms, 972 k-points): 23 s on 4 vCPUs (Intel Xeon).", "Together these used 3.9 vCPU-minutes."]}}